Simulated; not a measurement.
{"formula": "Y2Co3Al9", "space_group": "C2/c", "property": "relaxed structure and formation energy", "method": {"name": "r²SCAN", "program": "dft", "known_error": "On alloys and other crystals with few anions or none in our tests, it missed measured formation enthalpies by 0.05 eV per atom and volumes by 1.5% on average. Its competing phases and elements may have used any of our builds. Put on one zero, their energies agreed within 0.13 meV per atom in nine of ten, but about one magnetic run in fifty ended in another state."}, "notes": ["A learned potential took the relaxation's first steps, and DFT finished it. No distortion of lower symmetry was looked for, except any that an order of spins or orbitals brings, so the crystal may be unstable against one.", "The hull is built from a list of measured and predicted phases of these elements, in the same method. Most of those were relaxed by a learned potential and then loosely by DFT, which in a few left the potential's cell as it was.", "In our tests the cohesive energies of 22 transition metals missed by 0.4 eV per atom on average, and a compound carries its elements' errors in proportion.", "The states at the Fermi level are averaged over about 0.1 eV.", "A label such as Co1 counts that element's sites, in the structure's order.", "The formation energy is relative to hcp Y (ferromagnetic in r²SCAN, unlike the real metal; the moments lower that metal by about 40 meV per Y atom), ferromagnetic fcc Co (lower in r²SCAN than its usual form) and fcc Al.", "r²SCAN puts the magnetic metals Cr, Fe and Co too low in energy beside many of their compounds, so one that has been made can seem unstable, most of all where that element is among its competing phases. In our tests, the formation energies of CoSb, Co₂P, Zr₂Co, HfCo₂, FeGe, FeSi and Cr₃Si lay about 0.1 to 0.2 eV per atom above measured ones, but those of Pt's alloys with Cr or Fe (CrPt₃, FePt, FePt₃ and Fe₃Pt) lay about as far below."], "structure": {"cell": {"a": 12.807, "b": 7.326, "c": 10.211, "beta": 114.78}, "sites": [["Y", "8f", 0.1698, 0.0834, 0.2494], ["Co", "4c", 0.25, 0.25, 0], ["Co", "8f", 0.0858, 0.2432, 0.501], ["Al", "4e", 0, 0.3651, 0.25], ["Al", "8f", 0.0602, 0.081, 0.9294], ["Al", "8f", 0.0978, 0.4146, 0.043], ["Al", "8f", 0.1056, 0.3135, 0.7473], ["Al", "8f", 0.2269, 0.4164, 0.4328]], "relaxed_in": "r²SCAN", "before_relaxation": {"source": "a calculated one from the Alexandria database", "space_group": "C2/c", "cell": {"a": 12.874, "b": 7.371, "c": 10.296, "beta": 114.74}, "sites": [["Y", "8f", 0.1698, 0.0831, 0.2498], ["Co", "4c", 0.25, 0.25, 0], ["Co", "8f", 0.0857, 0.2438, 0.5012], ["Al", "4e", 0, 0.3647, 0.25], ["Al", "8f", 0.0601, 0.0808, 0.9296], ["Al", "8f", 0.0988, 0.4145, 0.0458], ["Al", "8f", 0.1058, 0.3131, 0.7476], ["Al", "8f", 0.2269, 0.4163, 0.4323]]}}, "values": {"formation_energy_eV_per_atom": -0.532, "energy_above_hull_meV_per_atom": 0, "cohesive_energy_eV_per_atom": 4.44, "band_gap_eV": 0.0, "states_at_fermi_level_per_eV_per_atom": 0.41, "unenhanced_sommerfeld_coefficient_mJ_per_K2_per_mol_of_atoms": 0.97, "density_g_per_cm3": 4.56, "volume_Å3_per_atom": 15.53, "magnetic_order": "none", "dimensions_of_bonding": 3, "is_polar": false, "nearest_neighbours_Å": {"Co–Al": 2.47, "Y–Al": 2.95}, "neighbours": {"Y": "11 Al at 2.95 to 3.10 Å and 6 Co at 3.32 to 3.41 Å", "Co1": "8 Al at 2.48 to 2.55 Å and 4 Y (2 at 3.35 and 2 at 3.37 Å)", "Co2": "8 Al at 2.47 to 2.56 Å", "Al1": "2 Co at 2.49 Å, 6 Al (2 at 2.72, 2 at 2.74 and 2 at 2.90 Å) and 2 Y at 3.00 Å", "Al2 and Al5": "3 Co at 2.47 to 2.56 Å, 5 Al at 2.66 to 2.78 Å and 3 Y at 2.95 to 2.99 Å", "Al3": "3 Co (1 at 2.48, 1 at 2.53 and 1 at 2.54 Å), 8 Al at 2.60 to 3.16 Å and 2 Y at 3.09 and 3.10 Å", "Al4": "2 Co at 2.47 and 2.51 Å, 8 Al at 2.72 to 3.15 Å and 2 Y at 2.96 and 3.02 Å [distorted icosahedron]"}, "lowest_mixture_of_other_formulas": [{"formula": "Y3Co4Al12", "space_group": "P6_3/mmc", "share_of_atoms": 0.848, "formation_energy_eV_per_atom": -0.545, "structure_is_by_analogy": true}, {"formula": "Co2Al5", "space_group": "P6_3/mmc", "share_of_atoms": 0.125, "formation_energy_eV_per_atom": -0.408, "structure_is_from": "the Materials Project"}, {"formula": "YAl2", "space_group": "Fd-3m", "share_of_atoms": 0.027, "formation_energy_eV_per_atom": -0.581, "structure_is_from": "the Materials Project"}], "energy_above_that_mixture_meV_per_atom": -3}, "measured": ["Measured on Y2Al9Co3 (Cmcm): volume 15.83 Å³/atom (diffraction)."], "notes_on_the_results": {"notes": ["Another structure of this formula, a measured one (COD 1523710) in space group Cmcm, lies 3 meV per atom below the crystal, which counts as a tie, and has nearly the same volume.", "No lower state came from starting with parallel or opposed spins."]}, "run_times": {"relaxation_and_ground_state": ["The learned potential PET-OMat, first guess at the structure, which DFT may not use (28 atoms): 12 s on 4 vCPUs (AMD EPYC).", "r²SCAN single point, 13 runs: from 11 s (28 atoms, 100 k-points, light settings) to 50 s (56 atoms, 50 k-points, spin-polarised, light settings) on 16 vCPUs, summing to 5.8 min.", "r²SCAN relaxation (28 atoms, 100 k-points, 5 steps): 31 s on 16 vCPUs (Intel Xeon).", "r²SCAN single point with band energies (28 atoms, 108 k-points, bands at 168 k-points): 75 s on 16 vCPUs (Intel Xeon).", "Together these used 2.0 vCPU-hours."]}}